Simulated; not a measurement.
{"property": "core-level binding energies and their shifts (XPS)", "surface": "bare Pt(111)", "species": "C2H4 (ethylene), adsorbed whole. 2 of its C are each bonded to 1 Pt of the surface.", "structure_from": "r²SCAN+rVV10 in our DFT code relaxed it, after a search with a learned potential. It's the lowest structure found in which the adsorbate stays whole, and its reactions, which may lead lower, weren't searched for. In that functional it lies at -1.72 eV from the clean slab and the free adsorbate.", "series": ["Core levels after adsorption of C2H4 on the close-packed faces of bare metals, changing the metal"], "slab": "The slab was cut from the bulk crystal, with 4 atomic layers. The lowest 2 are held at the bulk's places. Here its cell has 64 Pt, 2 C and 4 H in all, on 1.07 nm², which makes 0.94 of the added species per nm².", "definition": "A binding energy is the energy that takes one electron out of that atom's core shell, with the other electrons relaxed and the nuclei held, as in the main line of an X-ray photoelectron spectrum (XPS). It counts from the Fermi level. For a shift from a gas, the clean face's work function is added. A shift is this line less the other, so that a positive one is a higher binding energy. Its initial-state part is the change in the depth of the shell's Kohn–Sham level without a hole, and its final-state part is the rest, which is negative where the hole is better screened. Satellites, multiplets and vibrations are left out.", "method": "Plane-wave PAW DFT in VASP 6.6.1, in r²SCAN, RPBE and PBEsol, all on that one structure, with a cutoff of 450 eV, real-space projectors, Gaussian smearing of 0.15 eV, a Γ-centred 3×3 mesh, and the Coulomb kernel cut off across the vacuum. The PAW files are Pt, C and H. Each energy is the difference of two self-consistent total energies, with and without the hole (ΔSCF). The hole is spherical and has no spin, and the rest of the core is frozen. The runs have no spin. The electron goes to the Fermi level. Our own classical correction, for a charge and its mirror image with the calculated dipole, takes out the repulsion of the hole's periodic images. Charges are Bader's, from critic2, and count the hole's own. They're only a rough guide to a shift, since a hole makes its atom's basin swell, and the border between two atoms of one element moves easily. So a species' gain of Bader electrons overstates what the hole draws from the slab, most of all where its atom is bonded to the surface. A bond here is a distance within about 0.4 Å of the sum of two covalent radii.", "scale": "The calculation gives only differences, so each functional is made to match one measured line of each element, which no shift depends on: C 1s at 290.84 eV in CH4 gas (as given by Wang and Chong, 2025); Pt 4f7/2 at 71.07 eV from the Fermi level in platinum (as given by NIST Technical Note 1289).", "known_errors": "Our lab check was on faces of metals, clean and with atoms or small molecules. r²SCAN missed 19 measured shifts of the substrate's own top atoms by 0.07 eV on average, or 20% of their mean size (RPBE by 0.06 eV and PBEsol by 0.06 eV), and by 0.1 at most, and had the right sign in 15 of the 15 of 0.2 eV or more. It missed 34 binding energies by 0.20 eV on average, or 0.05% (RPBE by 0.26 eV and PBEsol by 0.27 eV), and by 0.7 at most. In a change of those from one species or surface to another it missed by 0.29 eV, or 23% of the changes' mean size. That met our own marks. On the molecules by which we chose the PAW files, r²SCAN's shifts differed on average from those of all-electron PySCF, whose whole core relaxes, by 0.05 eV for C (1%; 10 molecules; 0.03 eV in the final-state part alone) and 0.03 eV for Pt (2%; 3 molecules; 0.05 eV in the final-state part alone). In tests on Al, Cu or Ru, a line moved by 0.02 eV on average and 0.07 at most with the holes twice as far apart, at the same coverage (6 holes, in PBEsol); by 0.01 eV on average and 0.02 at most with a finer k-mesh (6 holes, in PBEsol); by 0.04 eV on average and 0.14 at most with a cutoff of 600 eV and exact projectors (6 holes, in r²SCAN). At the top of a tall species the holes' distance moved one by 0.11 eV. No thicker slab of a metal was tested. No shift of a surface species from a free molecule was checked against measurements, and such a one also has the error of the face's vacuum level. The lines are for this coverage, and include the field of the species in the other cells. In three PBEsol tests outside metals, a quarter of the coverage moved a line by 0.14 to 0.37 eV, or 14 to 27% of the species' change to the vacuum level. A line also depends on its structure: bonds 0.02 Å shorter moved one molecule's Hf 4f by 0.22 eV.", "substrate": {"about": "Its own lines are of a hole in a supercell of 64 atoms of the bulk crystal, at the slab's calculated lattice. The scales' crystals have lattices of their own, so even a pure metal's line can differ a little from the one that sets its scale.", "binding_energy_eV": {"Pt 4f7/2": {"r²SCAN": 71.06, "RPBE": 71.06, "PBEsol": 71.06}}, "clean_face's_work_function_eV": {"r²SCAN": 5.79, "RPBE": 5.53, "PBEsol": 5.84}, "work_function_with_the_species_in_r²SCAN_eV": 5.25}, "lines": [{"line": "C 1s", "atom": "C1", "which_is": "C in C2H4, bonded to 2 H and C, and to Pt of the surface", "atoms_like_it_with_itself": 2, "bond_lengths_ang": {"H": [1.09, 1.09], "C": [1.49], "surface Pt": [2.09]}, "height_over_the_clean_face's_outermost_heavy_atom_ang": 2.2, "binding_energy_eV": {"r²SCAN": 283.3, "RPBE": 283.38, "PBEsol": 283.4}, "shifts": [{"from": "free C2H4's C bonded to 2 H and C", "eV": {"r²SCAN": -1.75, "RPBE": -1.9, "PBEsol": -1.69}, "initial-state_part_in_r²SCAN_eV": 1.7, "final-state_part_in_r²SCAN_eV": -3.45}], "in_r²SCAN": {"bader_charge_without_and_with_the_hole_e": [-0.07, -1.06], "species'_gain_of_bader_electrons_with_the_hole": 0.82, "correction_for_the_hole's_images_already_included_eV": -0.02}}, {"line": "Pt 4f7/2", "atom": "Pt2", "which_is": "surface Pt bonded to 9 Pt, and to C of the species", "atoms_like_it_with_itself": 2, "bond_lengths_ang": {"Pt": "2.73 to 2.90", "species C": [2.09]}, "height_over_the_clean_face's_outermost_heavy_atom_ang": 0.2, "binding_energy_eV": {"r²SCAN": 71.42, "RPBE": 71.35, "PBEsol": 71.32}, "shifts": [{"from": "the substrate's own line", "eV": {"r²SCAN": 0.35, "RPBE": 0.29, "PBEsol": 0.26}, "initial-state_part_in_r²SCAN_eV": -0.07, "final-state_part_in_r²SCAN_eV": 0.42}], "in_r²SCAN": {"bader_charge_without_and_with_the_hole_e": [0.05, 0.08], "correction_for_the_hole's_images_already_included_eV": 0.0}}], "agreement_of_the_functionals": {"shifts_whose_sign_they_agree_on": 2, "shifts_whose_sign_they_disagree_on": 0, "their_mean_span": "0.15 eV, or 15% of the shifts' mean size"}, "clean_face's_top_atoms'_binding_energies_in_r²SCAN_eV": ["Pt bonded to 9 Pt, 0.0 Å deep: 70.72", "Pt bonded to 12 Pt, 2.3 Å deep: 71.01"], "structure": {"about": "In Å, with z along the outward normal. The atoms with lines are numbered, and the rest of the species and the slab's nearest atoms follow.", "cell_ang": [[11.102, 0.0, 0.0], [-5.551, 9.615, 0.0], [0.0, 0.0, 20.0]], "atoms": ["C1 0.00 0.00 0.00", "Pt2 0.62 0.01 -2.00", "C -1.49 0.00 0.00", "H -1.94 0.90 0.41", "H -1.94 -0.91 0.40", "H 0.45 -0.91 0.40", "H 0.45 0.90 0.41", "Pt -2.11 0.01 -2.00", "Pt 2.04 2.42 -2.17", "Pt -0.74 2.45 -2.20", "Pt 2.04 -2.40 -2.17", "Pt 3.42 0.01 -2.16", "Pt -0.74 -2.44 -2.19", "Pt 2.00 0.80 -4.41", "Pt -0.74 0.81 -4.42", "Pt 0.64 -1.57 -4.42", "Pt -3.52 -2.40 -2.17", "Pt -3.52 2.42 -2.17"]}, "run_times": ["the ground state of a slab in VASP, in PBEsol and then RPBE and then r²SCAN (70 atoms): 1,641 s on 16 vCPUs (Intel Xeon).", "a core hole of a slab in VASP, in PBEsol and then RPBE and then r²SCAN, 2 runs (70 atoms): 1,699 to 1,791 s each on 16 vCPUs (AMD EPYC, Intel Xeon)."]}